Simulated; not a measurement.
{"material": "amorphous InGaZnO₄", "defect": "Cu in place of Ga", "method": "These results are calculated by density functional theory, in the hybrid HSE06 unless a key names another functional. The film is modelled by 6 periodic cells, with no surface, which were chosen from 8 for a low energy and a wide gap. First the learned potential PET-MAD-S 1.6 quenched them from the melt at about 60 K/ps, with springs to keep hot anions from pairing. r²SCAN then aged each by keeping whichever of over 100 local disturbances lowered it, and r²SCAN+rVV10 relaxed it to zero stress. Plain r²SCAN then relaxed its atoms once more. Each site is a random Ga atom of a cell. The film only relaxes about the defect, and isn't melted or annealed with it, so an impurity that was there during growth may be bonded otherwise. Our plane-wave PAW DFT code relaxed each charge at fixed volume and spin, first in r²SCAN (500 eV) from distorted starts and from the neighbouring charges' structures, and then in HSE06 (450 eV) from the best of those, and at some sites also from the bond that two holes make in the cell with nothing added, at the k-point (¼, ¼, ¼), with Γ too for the band edges. Spin–orbit coupling and zero-point motion are left out. Charged cells have Kumagai and Oba's correction, and vertical levels that of Gake et al., both in our own code, with the film's dielectric constants from perturbation theory in r²SCAN, at Γ in one to three of its cells. A carrier that is trapped away from the defect gets a point charge of its own, even in a neutral cell. Where such a neutral has one pair and no spin, the defect's point charge is shifted by the dipole of the ions' moves. With a distant carrier the correction is rough, and can be off by more than the error stated below.", "known_error": "In our tests, mostly on vacancies, H and main-group guests in oxides and nitrides, a site's thermodynamic level in HSE06 moved by 0.05 eV in VASP at the same structures (root mean square), by 0.2 in a cell four times as large, and by 0.2 with 60% more starts, which moved a mean of six sites by 0.1. Most hardly moved, and a few by 1 eV or more. Those starts moved HSE06's vertical levels by 0.4 eV, and formation energies in both HSE06 and r²SCAN by 0.2, apart from two sites in Si₃N₄. Where we compared them, HSE06's gaps of such cells lay from about 1.5 eV under measured ones (SiO₂ and AlN) to about 1 over (Nb₂O₅), so whether a level near an edge is in a real film's gap isn't settled.", "check_against_measurements": "In HSE06, eleven vertical levels in amorphous oxides were 0.9 eV from measured absorption, photoemission and detrapping energies (root mean square), which misses our bar of 0.6, though an absorption also has the attraction that these leave out. The error in a change was 1.2 eV, against 2.1 for predicting none. HSE06's thermodynamic levels in two silicate glasses failed against redox potentials in melts: under 80% of pairs were in order, and changes were worse than predicting none. A melt compensates each charge and these cells don't, and the errors follow the defect's charge, by about 1 eV for each unit.", "definitions": "A level is the Fermi level at which two relaxed charges are equal in energy, whatever barrier lies between them. A vertical level keeps the atoms of its first charge, and has no attraction between electron and hole. Each method's edges are its own highest filled and lowest empty levels of the same cell with nothing added. They can be tail states, and they and the film's own traps can lie on the miscoordinated atoms that a fast quench leaves. U is the level at which a charge gains an electron less that at which it loses one. It is given only at sites where every carrier is on or beside the defect, and the spin on the Cu changes in both steps with no bond between anions made or broken, so its mean needn't be the difference of the mean levels. A carrier counts as spread if under about half of it lies in a sphere of 15 atoms' volume. So small a cell can't hold a shallow, hydrogen-like state. A state with no unpaired electron is spin-restricted. Some vertical levels' final states were also tried with two unpaired electrons, of parallel or opposed spins, and the lowest that is on or beside the defect counts. Each method has its own state of each charge, which is the lowest that it found before any correction, except that one with a spread carrier has to be 0.7 eV lower to count, and one with a carrier trapped elsewhere 0.5 eV. Charges that weren't tried can be lower, as the film itself can trap further carriers. A bond is any contact within 0.45 Å of the covalent radii's sum that no third atom bridges at over 80°. But two cations, or two anions, that have two N or O neighbours in common count as bonded only if they share a filled orbital near the gap. Formation energies have the Fermi level at the method's own valence edge, and exchange atoms with fcc Cu and α-Ga. They leave out what the glass itself gained, where undoing the defect shows a gain. If the Cu held all the change, its formal valence would be the charge plus 3.", "charges_tried": ["+1", "0", "−1", "−2"], "sites": 6, "levels": [{"charges": "+1/0", "above_valence_edge_in_hse06_ev": null, "below_conduction_edge_in_hse06_ev": null, "above_valence_edge_by_site_in_hse06_ev": [null, 1.38, 1.12, 1.35, null, 1.58], "above_valence_edge_where_all_carriers_are_on_or_beside_the_defect_in_hse06_ev": null, "above_valence_edge_in_r2scan_ev": null, "notes_on_hse06": ["At 3 of the 6 sites a carrier lies mainly on the film's atoms beyond the defect's first neighbours at charge +1, in a trap that the film has anyway or that the defect made.", "At 2 of the 6 sites there is no value, as at charge +1 two holes may do better in the bond that they make in the cell with nothing added, which the search didn't settle."]}, {"charges": "0/−1", "above_valence_edge_in_hse06_ev": {"mean": 1.09, "standard_deviation": 0.13, "sites": 6}, "below_conduction_edge_in_hse06_ev": {"mean": 1.6, "standard_deviation": 0.14, "sites": 6}, "above_valence_edge_by_site_in_hse06_ev": [0.9, 1.03, 1.15, 1.18, 1.03, 1.25], "above_valence_edge_in_r2scan_ev": {"mean": 0.78, "standard_deviation": 0.11, "sites": 6}}, {"charges": "−1/−2", "above_valence_edge_in_hse06_ev": {"mean": 3.37, "standard_deviation": 0.23, "sites": 6}, "below_conduction_edge_in_hse06_ev": {"mean": -0.68, "standard_deviation": 0.27, "sites": 6}, "above_valence_edge_by_site_in_hse06_ev": [3.51, 3.16, 3.68, 3.05, 3.45, 3.34], "above_valence_edge_in_r2scan_ev": {"mean": 2.31, "standard_deviation": 0.23, "sites": 6}, "notes_on_hse06": ["At all 6 sites it lies above the conduction edge, so charge −2 is at best metastable."]}, {"charges": "+1/−1", "above_valence_edge_in_hse06_ev": null, "below_conduction_edge_in_hse06_ev": null, "above_valence_edge_by_site_in_hse06_ev": [null, 1.2, 1.14, 1.26, null, 1.41], "above_valence_edge_where_all_carriers_are_on_or_beside_the_defect_in_hse06_ev": null, "above_valence_edge_in_r2scan_ev": null, "notes_on_hse06": ["At 3 of the 6 sites a carrier lies mainly on the film's atoms beyond the defect's first neighbours at charge +1, in a trap that the film has anyway or that the defect made.", "At 2 of the 6 sites there is no value, as at charge +1 two holes may do better in the bond that they make in the cell with nothing added, which the search didn't settle."]}], "vertical_levels": [{"from_charge": "0", "to_charge": "−1", "above_valence_edge_in_hse06_ev": {"mean": 2.16, "standard_deviation": 0.26, "sites": 6}, "below_conduction_edge_in_hse06_ev": {"mean": 0.53, "standard_deviation": 0.25, "sites": 6}, "above_valence_edge_by_site_in_hse06_ev": [1.84, 1.86, 2.29, 2.46, 2.17, 2.37]}, {"from_charge": "−1", "to_charge": "0", "above_valence_edge_in_hse06_ev": {"mean": 0.15, "standard_deviation": 0.12, "sites": 6}, "below_conduction_edge_in_hse06_ev": {"mean": 2.54, "standard_deviation": 0.18, "sites": 6}, "above_valence_edge_by_site_in_hse06_ev": [0.07, 0.28, 0.21, -0.03, 0.1, 0.27], "notes_on_hse06": ["At 1 of the 6 sites it lies within the valence band."]}, {"from_charge": "−1", "to_charge": "−2", "above_valence_edge_in_hse06_ev": {"mean": 4.35, "sites": 1}, "below_conduction_edge_in_hse06_ev": {"mean": -1.58, "sites": 1}, "above_valence_edge_by_site_in_hse06_ev": [4.35, null, null, null, null, null], "notes_on_hse06": ["At 1 of the 6 sites it lies within the conduction band.", "At 5 of the 6 sites there is no value, as a carrier lay away from the defect, the orbital nearest the gap wasn't the defect's, the changed state wasn't found on it, or a calculation failed. Any mean leaves such sites out."]}, {"from_charge": "−2", "to_charge": "−1", "above_valence_edge_in_hse06_ev": {"mean": 1.89, "standard_deviation": 0.43, "sites": 6}, "below_conduction_edge_in_hse06_ev": {"mean": 0.8, "standard_deviation": 0.44, "sites": 6}, "above_valence_edge_by_site_in_hse06_ev": [2.44, 1.85, 2.33, 1.32, 1.77, 1.61]}], "u_by_charge_in_hse06_ev": {"−1": {"mean": 2.28, "standard_deviation": 0.29, "sites": 6}}, "states_in_hse06": [{"charge": "+1", "sites_by_where_its_carriers_lie": null, "sites_where_it_is_the_lowest_of_the_charges_tried_somewhere_in_the_gap": 4, "sites_where_the_lowest_charge_is_unknown_as_one_has_no_energy": 2, "sites_by_unpaired_electrons": null, "sites_by_element_with_most_spin": null, "sites_with_a_new_bond_between_anions": null, "spin_on_the_added_Cu_where_the_state_has_unpaired_electrons": null, "bonds_of_the_added_Cu": null, "formation_energy_in_r2scan_ev": null}, {"charge": "0", "sites_by_where_its_carriers_lie": {"on or beside the defect": 6}, "sites_where_it_is_the_lowest_of_the_charges_tried_somewhere_in_the_gap": 1, "sites_where_the_lowest_charge_is_unknown_as_one_has_no_energy": 2, "sites_by_unpaired_electrons": {"0": 4, "2": 2}, "sites_by_element_with_most_spin": {"Cu": 2}, "spin_on_the_added_Cu_where_the_state_has_unpaired_electrons": {"mean": 1.02, "standard_deviation": 0.01, "sites": 2}, "bonds_of_the_added_Cu": {"O": {"mean_number": 4.5, "mean_length_angstrom": 1.91}}, "formation_energy_in_r2scan_ev": {"mean": 4.16, "standard_deviation": 0.35, "sites": 6}}, {"charge": "−1", "sites_by_where_its_carriers_lie": {"on or beside the defect": 6}, "sites_where_it_is_the_lowest_of_the_charges_tried_somewhere_in_the_gap": 4, "sites_where_the_lowest_charge_is_unknown_as_one_has_no_energy": 2, "sites_by_unpaired_electrons": {"1": 6}, "sites_by_element_with_most_spin": {"Cu": 6}, "spin_on_the_added_Cu_where_the_state_has_unpaired_electrons": {"mean": 0.74, "standard_deviation": 0.02, "sites": 6}, "bonds_of_the_added_Cu": {"O": {"mean_number": 4.8, "mean_length_angstrom": 2.03}}, "formation_energy_in_r2scan_ev": {"mean": 4.95, "standard_deviation": 0.27, "sites": 6}}, {"charge": "−2", "sites_by_where_its_carriers_lie": {"on or beside the defect": 6}, "sites_where_it_is_the_lowest_of_the_charges_tried_somewhere_in_the_gap": 0, "sites_where_the_lowest_charge_is_unknown_as_one_has_no_energy": 2, "sites_by_unpaired_electrons": {"0": 6}, "bonds_of_the_added_Cu": {"O": {"mean_number": 3.2, "mean_length_angstrom": 2.04}, "Ga": {"mean_number": 0.2, "mean_length_angstrom": 2.34}}, "formation_energy_in_r2scan_ev": {"mean": 7.25, "standard_deviation": 0.4, "sites": 6}}], "film": {"cells": 6, "atoms_in_a_cell": {"Ga": 15, "In": 15, "O": 60, "Zn": 15}, "atoms_of_all_its_cells_by_number_of_bonds_in_r2scan": {"Ga": {"4": 48, "5": 37, "6": 5}, "In": {"5": 43, "6": 47}, "O": {"2": 1, "3": 147, "4": 210, "5": 2}, "Zn": {"3": 1, "4": 60, "5": 28, "6": 1}}, "density_in_r2scan_rvv10_g_per_cm3": 6.09, "static_dielectric_constant_in_r2scan": 12.78, "electronic_dielectric_constant_in_r2scan": 4.14, "gap_in_hse06_ev": 2.69, "gap_in_r2scan_ev": 1.5, "cells_found_to_trap_one_hole_stably_with_nothing_added_in_hse06": "6 of 6", "level_of_that_hole_above_valence_edge_in_hse06_ev": {"mean": 0.62, "standard_deviation": 0.11, "sites": 6}, "cells_found_to_trap_one_electron_stably_with_nothing_added_in_hse06": "0 of 6"}, "run_times": ["a batch of r²SCAN relaxations in our DFT code, 119 runs (105 atoms): 16 to 1,477 s each on 16 vCPUs (AMD EPYC).", "a batch of r²SCAN single points in our DFT code, 6 runs (105 atoms): 10 to 14 s each on 16 vCPUs (AMD EPYC).", "a batch of HSE06 relaxations in our DFT code, 42 runs (105 atoms): 89 to 6,859 s each on 16 vCPUs (AMD EPYC).", "a batch of HSE06 single points in our DFT code, 12 runs (105 atoms): 35 to 1,280 s each on 16 vCPUs (AMD EPYC).", "a further HSE06 single point in our DFT code, with no result (105 atoms): 3 s on 8 vCPUs (Intel Xeon).", "a further HSE06 single point in our DFT code, 6 runs (105 atoms): 448 to 1,566 s each on 8 vCPUs (Intel Xeon).", "a further HSE06 relaxation in our DFT code, 3 runs (105 atoms): 390 to 1,059 s each on 16 vCPUs (Intel Xeon).", "a further HSE06 relaxation in our DFT code, 6 runs (105 atoms): 453 to 1,324 s each on 8 vCPUs (Intel Xeon).", "a further r²SCAN relaxation in our DFT code, 3 runs (105 atoms): 55 to 97 s each on 16 vCPUs (Intel Xeon)."]}